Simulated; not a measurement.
{"formula": "GdPaRu2", "space_group": "P4/mmm", "property": "plasma frequency and Fermi velocity", "method": {"name": "r²SCAN", "program": "The DFT code and BoltzTraP2 26.3.1", "known_error": "In our tests on 28 metals, its plasma frequencies missed the measured ones by 13% in the median and were mostly too high, most of all in the magnets Fe and FeSn, at 1.7 and 2.6 times the measured."}, "notes": ["BoltzTraP2 interpolated the bands from 3990 irreducible k-points. The sums over the Fermi surface are at 300 K, without spin–orbit coupling. The plasma frequency is Drude's, unscreened. All electrons are taken to have one mean free path λ, which isn't calculated. Correlations that make electrons heavier are left out.", "In reality an actinide's 5f bands are much changed by spin–orbit coupling and by correlation, which are left out, so these figures are only a rough guide wherever those bands reach the Fermi level.", "These are the figures of the magnetic order that is given, and can change much with that order.", "The remaining notes are on the crystal's structure and ground state.", "Few compounds of Pa have been made, so a missing competing phase is likelier than usual.", "DFT can miss strong correlation in the 5f bands of protactinium, so the real states at the Fermi level may be quite different.", "r²SCAN can choose the wrong magnetic order in a metal."], "values": {"plasma_frequency_eV": 4.04, "rms_fermi_velocity_1e5_m_per_s": 4.03, "resistivity_times_mean_free_path_1e-16_ohm_m2": 13.8, "lowest_plasma_frequency_eV": 3.6, "highest_plasma_frequency_eV": 4.24, "resistivity_times_mean_free_path_along_best_axis_1e-16_ohm_m2": 12.2, "resistivity_times_mean_free_path_along_worst_axis_1e-16_ohm_m2": 18.7, "spin_polarisation_of_current_percent": -4}, "structure": {"cell": {"a": 3.415, "c": 6.985}, "sites": [["Gd", "1a", 0, 0, 0], ["Pa", "1b", 0, 0, 0.5], ["Ru", "2h", 0.5, 0.5, 0.2875]], "relaxed_in": "r²SCAN", "starting_structure": "a calculated one from the Open Quantum Materials Database"}, "ground_state": {"method": "r²SCAN", "program": "dft", "energy_above_hull_meV_per_atom": 39, "magnetic_order": "ferromagnetic"}, "notes_on_the_results": {"notes": ["The plasma frequency is 4.24 eV in the ab plane and 3.60 along c, with a root mean square of 4.04.", "The resistivity times λ is 12.2 × 10⁻¹⁶ Ω m² in the ab plane and 18.7 along c, with a harmonic mean of 13.8.", "The mean plasma frequency is 2.80 eV for the majority spin and 2.91 eV for the minority spin, which add in squares. In these sums the two spins have 0.38 and 0.40 states per eV and atom, with root-mean-square velocities of 4.02 and 4.05 × 10⁵ m/s. With one relaxation time, the current's spin polarisation is 4%, in favour of the minority spin."]}, "run_times": {"this_property": ["r²SCAN single point with band energies, 14 runs (4 atoms, 2,700 k-points, spin-polarised): from 11 s (bands at 550 k-points) to 27 s (bands at 798 k-points) on 16 vCPUs, summing to 4.6 min.", "BoltzTraP2, band interpolation and Boltzmann transport, 4 runs (4 atoms): from 12 s (9 bands, 105 irreducible k-points) to 40 s (13 bands, 1,470 irreducible k-points) on 4 vCPUs (AMD EPYC), summing to 81 s.", "BoltzTraP2, band interpolation and Boltzmann transport (4 atoms, 13 bands, 3,990 irreducible k-points): 83 s on 32 vCPUs (AMD EPYC).", "Together these used 2.1 vCPU-hours."]}}